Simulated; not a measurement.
{"formula": "Pt2SnSi", "space_group": "Pmmn", "property": "Mössbauer parameters", "of": {"nucleus": "119Sn"}, "method": {"name": "r²SCAN", "program": "dft", "known_error": "In our tests its isomer shifts missed 27 measured ones by 0.12 mm/s on average, and its splittings were typically a quarter off, and too large for tin(II)."}, "notes": ["The parameters are for atoms at rest. Velocities are for the γ ray of 23.87 keV. The splitting has the sign of eQVzz, for the excited level's tabulated quadrupole moment Q of −132 mb (Stone, IAEA, INDC(NDS)-0833, 2021).", "The isomer shift is against CaSnO₃ or SnO₂, from the density at the nucleus by a straight line that is fitted to the measured shifts of 27 sites. How well it ranks similar crystals hasn't been tested.", "Spin–orbit coupling is left out, which can move the gradients at and beside Pt and Sn. In our tests it moved some heavy elements' by next to nothing, and Bi's in Bi₂Se₃ by over half."], "values": {"sites": {"Sn": {"isomer_shift_mm_per_s": 1.91, "quadrupole_splitting_mm_per_s": -0.51, "Vzz_1e21_V_per_m2": 5.62, "asymmetry": 0.75, "Vzz_axis": "along b"}}}, "structure": {"origin_choice": 2, "cell": {"a": 3.89, "b": 5.409, "c": 6.828}, "sites": [["Pt", "4e", 0.25, 0.0044, 0.2134], ["Sn", "2a", 0.25, 0.25, 0.5809], ["Si", "2b", 0.25, 0.75, 0.9161]], "relaxed_in": "r²SCAN", "starting_structure": "a calculated one from the Alexandria database"}, "ground_state": {"method": "r²SCAN", "program": "dft", "energy_above_hull_meV_per_atom": 32, "magnetic_order": "none"}, "notes_on_the_results": {"notes": ["By Löwdin's projections, Sn's valence shell holds 1.53 s and 2.57 p electrons, of which the p orbital along the axis of Vzz holds 0.82 electrons, and the two across it 0.87 each on average. These counts move charge from anions to cations, so they compare only between sites with like neighbours, and to about 0.03 electron. In our tests an imbalance of under 0.2 electron followed the gradient poorly. In a few test crystals an s electron was worth about +3.6 mm/s of shift, and a p electron −0.4.", "The remaining notes are on the crystal's structure and ground state.", "The crystal's relaxation began in space group P2_1/m with 8 atoms in the primitive cell, and ended within 0.03 Å of the higher symmetry of space group Pmmn."]}, "run_times": {"this_property": ["r²SCAN single point with electric field gradients, 2 runs (8 atoms): 16 s (1,280 k-points) and 30 s (2,640 k-points) on 16 vCPUs.", "r²SCAN single point (8 atoms, 630 k-points): 7 s on 16 vCPUs (AMD EPYC).", "Together these used 14 vCPU-minutes."]}}